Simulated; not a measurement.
{"formula": "ZnSb", "space_group": "Pbca", "property": "the band gap as a Kohn–Sham gap plus an explicit derivative discontinuity", "method": {"name": "the GLLB-SC potential, starting from the crystal as relaxed in r²SCAN", "program": "GPAW 26.7.0", "run_in": "GLLB-SC", "in_general": "Kuisma and colleagues' potential (2010) models exact exchange, and jumps when an electron is added. It runs self-consistently on the ground state's structure, in any antiferromagnetic order, without spin–orbit coupling. Against measured gaps (Tran and Blaha's list, 2017), at measured cells, ours err by 0.35 eV without bias for 29 common s–p semiconductors. They average 0.8 eV too high for 19 wide-gap insulators, and 0.9 too low for four copper(I) compounds. GPAW gives the levels and the discontinuity, and our own scripts find the band edges. Any check in JDFTx uses pseudopotentials from an atomic solver of our own, since it can't read GPAW's files."}, "values": {"band_gap_in_GLLB-SC_in_eV": 0.14, "excess_of_the_least_direct_gap_over_the_band_gap_in_GLLB-SC_in_eV": 0.3}, "structure": {"cell": {"a": 6.22, "b": 7.729, "c": 8.138}, "sites": [["Zn", "8c", 0.0366, 0.1041, 0.1269], ["Sb", "8c", 0.1416, 0.5832, 0.8914]], "relaxed_in": "r²SCAN", "starting_structure": "a measured one from the Crystallography Open Database"}, "notes_on_the_results": {"notes": ["Band gap in GLLB-SC, by GPAW, on the structure that r²SCAN gave: 0.14 eV, indirect, from a point near k = (0.43, 0, 0) to a point near k = (0, 0, 0.4). The least direct gap is 0.44 eV, at a point near k = (0.46, 0, 0). Here k is in the reciprocal axes of the conventional cell.", "The Kohn–Sham levels lie 0.09 eV apart, and the derivative discontinuity raises the empty ones by 0.04 eV.", "Band gap in r²SCAN itself, by our DFT code in the ground state: 0.36 eV, indirect, from a point near k = (0.43, 0, 0) to a point near k = (0.27, 0.24, 0.12)."]}, "run_times": {"this_calculation": ["GPAW, GLLB-SC ground state and band-edge search (16 atoms, 48 k-points): 13 min on 16 vCPUs (AMD EPYC)."]}}